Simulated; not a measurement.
{"formula": "Na2Ba6Cr2Ru2O17", "space_group": "P6_3/mmc", "property": "a calculation that gave no result", "of": {"calculation": "magnetocrystalline anisotropy", "settings": {"functional": "r2SCAN", "self-consistent": false}}, "method": {"name": "magnetocrystalline anisotropy, for the crystal as relaxed in r²SCAN", "program": "dft"}, "notes": ["The remaining notes are on the crystal's structure and ground state.", "r²SCAN can choose the wrong magnetic order, or give one to a crystal that really has none."], "caution": "The crystal's structure or ground state is in some doubt; see the notes after the results.", "structure": {"cell": {"a": 5.836, "c": 29.645}, "sites": [["Na", "4e", 0, 0, 0.1244], ["Ba", "2a", 0, 0, 0], ["Ba", "2b", 0, 0, 0.25], ["Ba", "4f", "1/3", "2/3", 0.0928], ["Ba", "4f", "1/3", "2/3", 0.6789], ["Cr", "4f", "1/3", "2/3", 0.5523], ["Ru", "4f", "1/3", "2/3", 0.2046], ["O", "4f", "1/3", "2/3", 0.0042], ["O", "6h", 0.4875, -0.025, 0.25], ["O", "12k", 0.1774, 0.3548, 0.1702], ["O", "12k", 0.1764, 0.3528, 0.5732]], "relaxed_in": "r²SCAN", "starting_structure": "a measured one from the Crystallography Open Database"}, "ground_state": {"method": "r²SCAN", "program": "dft", "energy_above_hull_meV_per_atom": 0, "magnetic_order": "antiferromagnetic"}, "notes_on_the_results": {"notes": ["The anisotropy is not settled, since the spins' response to spin–orbit coupling comes out unstable. An unstable response may be the method's fault, or the calculated collinear order may be no minimum.", "The remaining notes are on the crystal's structure and ground state.", "In its magnetic order, a distortion shifts atoms by up to 0.05 Å, which is averaged out in the structure that is given.", "Without a U, the gap in r²SCAN of a compound with moments on an open d shell can be several times too narrow.", "The ground state leaves out spin–orbit coupling, which is strong on Ru, and can change or remove the moments, and with them the order and any gap."]}, "run_times": {"this_calculation": ["r²SCAN single point with force-theorem magnetic anisotropy, stopped by an error, 2 runs (116 atoms, 15 k-points, spin-polarised): 17 to 22 min each on 16 vCPUs (AMD EPYC).", "r²SCAN single point with force-theorem magnetic anisotropy, stopped by an error (116 atoms, 15 k-points, spin-polarised): 30 min on 32 vCPUs (AMD EPYC).", "Together these used 27 vCPU-hours."]}}